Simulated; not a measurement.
{"formula": "NbSbF10", "space_group": "P-1", "property": "vacancy", "of": {"defect": "Nb vacancy", "charge": 0}, "method": {"name": "r²SCAN+rVV10 supercell, relaxed in a fixed cell", "program": "dft", "known_error": "In 25 pure metals the vacancy's energy was 0.3 eV from the measured one on average and up to 1.1 eV off, and five vacancies other than O's in compounds with a gap were 0.2 to 1.1 eV too low; no alloy or metallic compound was checked, and of magnetic compounds only two oxides, whose O vacancies were 0.3 and 0.9 eV too high."}, "notes": ["It is in a supercell of 96 atoms that repeats every 11.4 Å.", "In the compound the chemical potential of Nb is at most its element's, and wherever it is lower, the vacancy costs less by as much.", "Only the neutral defect was calculated, though in a crystal with a gap a charged one may cost less.", "The values leave out spin–orbit coupling.", "The remaining notes are on the crystal's structure and ground state.", "The gap of a halide in r²SCAN+rVV10 is typically 25 to 35% too narrow, by our tests."], "caution": "Some of these results are doubtful; see the notes after them.", "values": {"formation_energy_with_its_atom_put_in_its_element_eV": 20.86, "the_same_with_no_atom_moved_eV": 24.18, "element_as": "bcc Nb (space group Im-3m)", "change_of_net_moment_muB": 1.0}, "structure": {"cell": {"a": 5.526, "b": 7.082, "c": 9.167, "alpha": 87.46, "beta": 74.67, "gamma": 79.64}, "sites": [["Nb", "2i", 0.1698, 0.3587, 0.2123], ["Sb", "2i", 0.4712, 0.2316, 0.6876], ["F", "2i", -0.0309, 0.8172, 0.8606], ["F", "2i", 0.0438, 0.3345, 0.4171], ["F", "2i", 0.2099, 0.4644, 0.7411], ["F", "2i", 0.2018, 0.5356, 0.0567], ["F", "2i", 0.2139, 0.0955, 0.6862], ["F", "2i", 0.258, 0.975, 0.3566], ["F", "2i", 0.2931, 0.5946, 0.3039], ["F", "2i", 0.4352, 0.197, 0.8955], ["F", "2i", 0.4837, 0.7017, 0.5154], ["F", "2i", 0.501, 0.2432, 0.1794]], "relaxed_in": "r²SCAN+rVV10", "starting_structure": "a measured one from the Crystallography Open Database"}, "ground_state": {"method": "r²SCAN+rVV10", "program": "dft", "energy_above_hull_meV_per_atom": 0, "magnetic_order": "none"}, "notes_on_the_results": {"notes": ["Relaxing moves the nearest atoms: 4 F by between 1.02 Å inwards and 1.34 Å outwards. That counts only the distance from the site, and the whole move is up to 2.94 Å. The distances that shorten by 0.4 Å or more, to under 3.6 Å, are 2 F–F from 2.84 to 1.37 Å, 1 F–F from 3.49 to 2.40 Å, 1 F–F from 3.84 to 2.47 Å, 1 F–F from 4.57 to 2.63 Å, 1 F–F from 4.76 to 2.71 Å, 1 F–F from 5.54 to 2.72 Å and 7 more, which may include new bonds.", "The crystal's gap in r²SCAN+rVV10 is 5.46 eV, and the vacancy leaves 4.0 empty states in it, about 4.5 eV above the valence band (from 4.2 to 4.8 eV in this cell), and 1.0 empty states about 0.2 eV above the valence band. Its filled levels lie up to about 0.2 eV above the valence band.", "Many real oxides, nitrides and halides trap a hole on one or two anions beside a cation's vacancy, and a functional without exact exchange tends to spread it. So such a vacancy's empty levels may lie much deeper in the gap, and nothing here shows that it is a shallow acceptor.", "A learned potential (PET-OMat) gave DFT its first guess. It also pushed the atoms around this vacancy to look for other minima, and the lowest that it reached in that way led DFT to the form that counts. Such a search can miss a still lower one. Ten further starting structures for DFT had a new bond or two between the vacancy's anions, or one anion moved into the empty site. Those gave no clearly lower form. Also relaxed: the same site from a starting structure with an anion in the empty site, 0.03 eV higher (its largest move is F's 2.60 Å and its shortest new contact is F–F at 1.38 Å); the same site from a starting structure with bonded anions, 0.93 eV higher (its largest move is F's 1.24 Å, its shortest new contact is F–F at 1.40 Å and its highest filled level lies about 1.0 eV above the valence band); the same site from a starting structure with bonded anions, 0.96 eV higher (its largest move is F's 1.25 Å, its shortest new contact is F–F at 1.39 Å and its highest filled level lies about 0.5 eV above the valence band); the same site from the undistorted crystal, 1.00 eV higher; the same site from a starting structure with an anion in the empty site, 1.17 eV higher; the same site from a starting structure with an anion in the empty site, 1.33 eV higher.", "The remaining notes are on the crystal's structure and ground state.", "The crystal's relaxation moved far from the starting structure.", "Its volume ends 10% smaller than in the measured structure from which it began. The calculation leaves out thermal and zero-point expansion."]}, "run_times": {"this_property": ["The learned potential PET-OMat, relaxations of a supercell with a vacancy (95 atoms, 1 defect position): 5.2 min on 16 vCPUs (Intel Xeon).", "r²SCAN+rVV10 relaxation in a fixed cell, 25 runs (8 k-points): from 47 s (96 atoms, 6 steps) to 9.7 min (95 atoms, spin-polarised, 22 steps) on 16 vCPUs, summing to 84 min.", "r²SCAN+rVV10 single point, 22 runs: from 7 s (24 atoms, 32 k-points) to 3.4 min (95 atoms, 8 k-points, spin-polarised) on 16 vCPUs, summing to 27 min.", "Together these used 31 vCPU-hours.", "Its runs, timed or not, include those on the perfect crystal, but not any shared ones behind its element's energy."]}}